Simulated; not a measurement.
{"formula": "C16H12N2O2", "space_group": "P-1", "property": "band gap", "method": {"name": "HSE06, without phonons or spin–orbit coupling, but for the values that name the coupling", "program": "dft", "known_error": ""}, "notes": ["HSE06's band edges were sought on its k-mesh, at points where the ground state's bands lie at or near their edges, and where its own levels pointed to a narrower gap. So a place that symmetry doesn't fix is usually taken from those bands, and is only rough.", "Coordinates of k are in the reciprocal axes of the conventional cell."], "structure": {"cell": {"a": 5.742, "b": 6.592, "c": 8.651, "alpha": 77.88, "beta": 71.02, "gamma": 66.77}, "sites": [["C", "2i", 0.0016, 0.454, 0.209], ["C", "2i", 0.0577, 0.8052, 0.1015], ["C", "2i", 0.0547, 0.2561, 0.302], ["C", "2i", 0.2037, 0.0631, 0.8894], ["C", "2i", 0.2263, 0.2077, 0.4008], ["C", "2i", 0.2613, 0.8677, 0.9916], ["C", "2i", 0.2818, 0.5663, 0.307], ["C", "2i", 0.3347, 0.357, 0.404], ["H", "2i", 0.0328, 0.86, 0.7022], ["H", "2i", 0.1329, 0.4941, 0.8666], ["H", "2i", 0.27, 0.0499, 0.4752], ["H", "2i", 0.3614, 0.1132, 0.8036], ["H", "2i", 0.4645, 0.765, 0.9851], ["H", "2i", 0.4591, 0.3281, 0.4836], ["O", "2i", 0.3655, 0.7125, 0.3079], ["N", "2i", 0.1164, 0.602, 0.2055]], "relaxed_in": "r²SCAN+rVV10", "starting_structure": "a measured one from the Crystallography Open Database"}, "values": {"band_gap_eV": 3.6, "gap_type": "indirect", "valence_top_at": "near k = (0.3, 0.23, −0.26)", "conduction_bottom_at": "zone-boundary point k = (0.5, 0, 0.5)", "least_direct_gap_eV": 3.67, "least_direct_gap_at": "zone-boundary point k = (0.5, 0.5, 0)", "band_gap_with_spin_orbit_eV": 3.6}, "ground_state": {"method": "r²SCAN+rVV10", "program": "dft", "energy_above_hull_meV_per_atom": 214, "band_gap_eV": 2.81, "magnetic_order": "none"}, "notes_on_the_results": {"notes": ["Spin–orbit coupling doesn't change the gap in r²SCAN on this structure, and so is taken not to change HSE06's.", "The remaining notes are on the crystal's structure and ground state.", "Its volume ends 7% smaller than in the measured structure from which it began. The calculation leaves out thermal and zero-point expansion."]}, "run_times": {"this_property": ["HSE06 single point with band energies (32 atoms, 40 k-points, bands at 7 k-points): 27 s on 16 vCPUs (AMD EPYC).", "r²SCAN single point (32 atoms, 32 k-points): 13 s on 4 vCPUs (Intel Xeon).", "r²SCAN single point (32 atoms, 168 k-points): 11 s on 16 vCPUs (AMD EPYC).", "r²SCAN single point with band energies, 3 runs (32 atoms, 32 k-points): from 6 s (bands at 30 k-points) to 9 s (bands at 156 k-points) on 16 vCPUs (AMD EPYC), summing to 23 s.", "r²SCAN+SOC single point with band energies (32 atoms, 32 k-points, with a search for the band edges over many further k-points): 11 s on 16 vCPUs (AMD EPYC).", "Together these used 20 vCPU-minutes.", "Of these, the runs added for a study of the band edges with spin–orbit coupling (methods run: r²SCAN, r²SCAN+SOC) used 13 vCPU-minutes.", "A calculation may also rest on runs that weren't added for it."]}}